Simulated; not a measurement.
{"formula": "NiCu2Zn5", "space_group": "I4/mmm", "property": "relaxed structure and formation energy", "method": {"name": "r²SCAN", "program": "dft", "known_error": "On alloys and other crystals with few anions or none in our tests, it missed measured formation enthalpies by 0.05 eV per atom and volumes by 1.5% on average. Its competing phases and elements may have used any of our builds. Put on one zero, their energies agreed within 0.13 meV per atom in nine of ten, but about one magnetic run in fifty ended in another state."}, "notes": ["A learned potential took the relaxation's first steps, and DFT finished it. No distortion of lower symmetry was looked for, except any that an order of spins or orbitals brings, so the crystal may be unstable against one.", "The hull is built from a list of measured and predicted phases of these elements, in the same method. Most of those were relaxed by a learned potential and then loosely by DFT, which in a few left the potential's cell as it was.", "In our tests the cohesive energies of 22 transition metals missed by 0.4 eV per atom on average, and a compound carries its elements' errors in proportion.", "The states at the Fermi level are averaged over about 0.1 eV.", "A label such as Zn1 counts that element's sites, in the structure's order.", "The formation energy is relative to ferromagnetic fcc Ni, fcc Cu and hcp Zn.", "Our list of phases has no other structure of this formula, so none was compared."], "structure": {"cell": {"a": 3.759, "c": 14.16}, "sites": [["Ni", "2a", 0, 0, 0], ["Cu", "4e", 0, 0, 0.2481], ["Zn", "2b", 0, 0, 0.5], ["Zn", "8g", 0, 0.5, 0.1263]], "relaxed_in": "r²SCAN", "before_relaxation": {"source": "a calculated one from the Alexandria database", "space_group": "I4/mmm", "cell": {"a": 3.778, "c": 14.694}, "sites": [["Ni", "2a", 0, 0, 0], ["Cu", "4e", 0, 0, 0.2486], ["Zn", "2b", 0, 0, 0.5], ["Zn", "8g", 0, 0.5, 0.1261]]}}, "values": {"formation_energy_eV_per_atom": -0.133, "energy_above_hull_meV_per_atom": 28, "cohesive_energy_eV_per_atom": 2.61, "band_gap_eV": 0.0, "states_at_fermi_level_per_eV_per_atom": 0.3, "unenhanced_sommerfeld_coefficient_mJ_per_K2_per_mol_of_atoms": 0.71, "density_g_per_cm3": 8.51, "volume_Å3_per_atom": 12.5, "magnetic_order": "none", "dimensions_of_bonding": 3, "is_polar": false, "nearest_neighbours_Å": {"Cu–Zn": 2.55, "Ni–Zn": 2.59, "Zn–Zn": 2.59}, "neighbours": {"Ni": "12 Zn (8 at 2.59 and 4 at 2.66 Å) [cuboctahedron]", "Cu": "8 Zn (4 at 2.55 and 4 at 2.59 Å) and 4 Cu at 2.66 Å [cuboctahedron]", "Zn1": "8 Zn at 2.59 Å and 4 Ni at 2.66 Å [cuboctahedron]", "Zn2": "4 Cu (2 at 2.55 and 2 at 2.59 Å), 2 Ni at 2.59 Å and 6 Zn (2 at 2.59 and 4 at 2.66 Å) [cuboctahedron]"}, "shortest_distances_of_other_pairs_Å": {"Ni–Cu": 3.51, "Ni–Ni": 3.76}, "lowest_mixture_of_other_formulas": [{"formula": "Cu5Zn8", "space_group": "I-43m", "share_of_atoms": 0.65, "formation_energy_eV_per_atom": -0.126, "structure_is_from": "the Materials Project"}, {"formula": "Ni16Zn53", "space_group": "Cmce", "share_of_atoms": 0.186, "formation_energy_eV_per_atom": -0.201, "structure_is_from": "the Materials Project"}, {"formula": "NiZn", "space_group": "P4/mmm", "share_of_atoms": 0.164, "formation_energy_eV_per_atom": -0.254, "structure_is_from": "the Materials Project"}], "energy_above_that_mixture_meV_per_atom": 28}, "notes_on_the_results": {"notes": ["The relaxed crystal is itself among the listed phases, one from Alexandria.", "No lower state came from starting with parallel or opposed spins."]}, "run_times": {"relaxation_and_ground_state": ["The learned potential PET-OMat, first guess at the structure, which DFT may not use (8 atoms): 7 s on 4 vCPUs (AMD EPYC).", "r²SCAN single point, 11 runs: from 4 s (8 atoms, 400 k-points, light settings) to 60 s (16 atoms, 288 k-points, spin-polarised, light settings) on 4 vCPUs, summing to 3.3 min.", "r²SCAN relaxation (8 atoms, 400 k-points, 6 steps): 25 s on 4 vCPUs (Intel Xeon Platinum 8259CL).", "r²SCAN single point with band energies (8 atoms, 512 k-points, bands at 223 k-points): 13 s on 4 vCPUs (AMD EPYC 9R45).", "Together these used 16 vCPU-minutes."]}}